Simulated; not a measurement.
{"formula": "VCrRu", "space_group": "P3m1", "property": "magnetocrystalline anisotropy and orbital moments", "method": {"name": "r²SCAN with spin–orbit coupling, in the projected form, by second variation, summed by tetrahedra", "program": "dft", "known_error": "On 20 ferromagnetic metals in our tests, given their measured structures and orders, it had the measured easy direction for 16 and the anisotropy constant within a factor of two for 10, but another order can reverse its sign. r²SCAN has no unique form for spins that can tilt. On 60 random magnets with small cells, in the DFT code but with smearing, older PAW data and coarser k-meshes, the spin–orbit part in its multicollinear form, which we trust less, differed from the projected form's by a median of 21%, and had the other sign for 6. In the projected form, second variation came within 10% of self-consistent runs for 56 of the 58 of those that had both."}, "notes": ["The anisotropy is for 0 K, and includes the dipolar energy. We haven't tested the orbital moments against measurements.", "The remaining notes are on the crystal's structure and ground state.", "r²SCAN puts the magnetic metals Cr, Fe and Co too low in energy beside many of their compounds, so one that has been made can seem unstable, most of all where that element is among its competing phases.", "r²SCAN can give a metal moments that are too large, or that the real one lacks, and can choose the wrong order.", "r²SCAN's large moments on Cr made several metals' volumes over 5% too large in our tests."], "caution": "Some of these results are doubtful; see the notes after them.", "values": {"anisotropy_constant_MJ_per_m3": -0.075, "anisotropy_energy_meV_per_magnetic_atom": -0.0093, "easy_plane_at_right_angles_to": "c", "direction_is_clear_of_the_k_point_error": false, "spin_magnetisation_T": 0.3, "orbital_moments_μB": {"spins along c": {"V1": -0.008, "V2": -0.012, "Cr1": -0.002, "Cr2": -0.011, "Ru1": 0.024, "Ru2": 0.028}, "spins along a": {"V1": -0.012, "V2": -0.008, "Cr1": -0.004, "Cr2": 0.003, "Ru1": 0.027, "Ru2": 0.029}}}, "structure": {"cell": {"a": 4.2, "c": 5.203}, "sites": [["V", "1a", 0, 0, 0], ["V", "1b", "1/3", "2/3", 0.3514], ["Cr", "1a", 0, 0, 0.5089], ["Cr", "1c", "2/3", "1/3", 0.6647], ["Ru", "1b", "1/3", "2/3", 0.8567], ["Ru", "1c", "2/3", "1/3", 0.1757]], "relaxed_in": "r²SCAN", "starting_structure": "a calculated one from the Alexandria database"}, "ground_state": {"method": "r²SCAN", "program": "dft", "energy_above_hull_meV_per_atom": 64, "magnetic_order": "ferrimagnetic"}, "notes_on_the_results": {"notes": ["In the calculated order, spins are opposed in all of the Cr1–V1 pairs at 2.56 Å and in all of the Cr1–Cr2 pairs at 2.56 Å. An element's sites are numbered as they come in the structure. The real crystal's pattern can be another.", "Spin–orbit coupling is added to the collinear state by second variation. In r²SCAN the spin moments within atomic spheres are V1 0.88, V2 0.98, Cr1 −2.09, Cr2 2.57, Ru1 −0.20, Ru2 −0.33 μB. The magnetic atoms are taken to be those of V1, V2, Cr1 and Cr2.", "The spins come out lying in the plane at right angles to c. Along c they cost 0.0093 meV per magnetic atom more, so K = −0.075 MJ/m³, to within about 0.063 from the k-points and how they are summed. K is too near its error, so which direction is easier isn't settled.", "In meV per magnetic atom, the energy along a less that along c is made of −0.0046 from spin–orbit coupling in second variation with smearing, −0.0104 from removing the smearing and +0.0057 from the dipolar fields between the atoms (without a sample's shape). Half the change in each element's spin–orbit energy is V −0.0009, Cr +0.0266, Ru −0.0284. That splits what two elements cause together equally between them, and would add up to the first part if second order were exact. The shares leave out what removing the smearing adds, so they are at best a rough guide to which element causes the anisotropy.", "Orbital moments are means over a site's atoms, projected on orthogonalised (Löwdin) atomic orbitals, in second variation, and positive where parallel to the atom's spin.", "The anisotropy field 2|K|/M would be 0.63 T, but no field, magnetic hardness or energy product is given as a value, since K's sign isn't settled.", "The elements' parts nearly cancel, so second variation may be far off a self-consistent result.", "The dipolar part is summed over the spin density of the run without spin–orbit coupling. It leaves out each atom's field on itself, taking an atom to be all the points that lie nearest to it. With touching spheres as the atoms, it would be +0.0059 meV per magnetic atom, in place of +0.0057.", "In its projected form, r²SCAN sees the spin density only along the direction that is being tested, so a tilt of the spins away from that direction has no exchange field.", "The finest k-mesh has 4,200 points. The directions' energies are summed on it by tetrahedra, which have no smearing but converge more slowly with the k-mesh. The density, the spin and orbital moments and the elements' shares have a Gaussian smearing of 0.1 eV. The PAW data and the cutoff, of 528 eV, are the defaults of the DFT code."]}, "run_times": {"this_property": ["r²SCAN single point (6 atoms, 525 k-points, spin-polarised): 17 s on 4 vCPUs (Intel Xeon).", "NumPy and SciPy, dipolar sum over the spin density: 2 s on 4 vCPUs (Intel Xeon).", "r²SCAN single point with force-theorem magnetic anisotropy, continued from the converged state (6 atoms, 525 k-points, 4,200-point k-mesh for the non-self-consistent bands, spin-polarised): 2.4 min on 4 vCPUs (Intel Xeon).", "Together these used 11 vCPU-minutes."]}}